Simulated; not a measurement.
{"title": "the first reaction of H• near the Ge–Ge back bond of (*Ge)(*Si)(*SiH)GeH, on Si₀.₅Ge₀.₅(100)-(2×1), with one H on each dimer atom, at site 5", "sort": "an etchant's first reaction at a bond", "process": "chemical etching, by neutral molecules or atoms in a vacuum, with no ions, light or solvent", "equation": "the surface + H(g) → H (on its neighbour Ge46), with the surface's Ge38–Ge46 parted", "notation": "A star marks an atom that is bound to the rest of the solid, a dot a dangling bond, and (g) one molecule or atom in the gas.", "surface": "Si₀.₅Ge₀.₅(100)-(2×1), with one H on each dimer atom.", "molecules": ["H, hydrogen atom"], "method": {"slab": "The slab was cut from the bulk crystal, with 7 atomic layers and an H-capped back. The lowest 2 layers and their H are held. For this record DFT relaxed all but the 32 held atoms of the slab's 80 (Ge₂₈Si₂₈H₂₄), in a periodic cell of 11.07 by 11.07 Å at 90° (1.22 nm²) that is 25 Å high. The cell's sides and the held atoms' places were set beforehand, with our DFT code, another plane-wave PAW code.", "dft": "Plane-wave PAW DFT in VASP 6.6.1, with a cutoff of 500 eV, a 2×2 mesh of k-points shifted from Γ by 0.5 and 0.5 of a step, Gaussian smearing of 0.01 eV and a dipole correction. Each gas is one molecule in a box, at the same cutoff. The PAW datasets are VASP's Ge_GW, Ge_d, H_GW and Si, whose projectors are applied in real space on slabs. Of an element's two, the one with the d shell as valence is for its atoms in the bonds that the search named, those that leave, those bound to N, O or F before the step, and a gas's. Structures were converged on r²SCAN+rVV10's own forces, to 0.03 eV/Å unless a doubt says otherwise, by our optimiser, in which a learned potential only chooses the next point. Each energy is then a single point from a fresh start, with its total moment held at a whole number. Where a closed shell on a slab had orbitals that polarise easily, or a narrow gap, a start with opposed moments was tried too, and a triplet if that won, if the gap was narrow or, in r²SCAN+rVV10, if one atom had filled and empty levels close together. A molecule with a small gap was tried at other total moments. Other methods began from r²SCAN+rVV10's moments, and on a slab kept an open shell's total. The lowest state is given, and that search can miss a lower one. The values in HSE06-D3(BJ), rev-vdW-DF2 and RPBE are such single points on r²SCAN+rVV10's structures, and not those methods' own minima or saddles. RPBE has no dispersion term, so can put a state that dispersion binds, as it does a large adsorbed molecule, far too high. Short launches in RPBE start each run, seed its spins, and print the charges of r²SCAN+rVV10's orbitals, which they then hold still. Their energies and forces, of which VASP can warn, aren't used. HSE06's exact exchange is on VASP's coarser grid (PRECFOCK = Fast), which by an estimate puts about 1% of such cases off by 0.02 to 0.05 eV, or over 10% of a small value.", "search": "Paths were searched with the potential PET-MAD (PET-MAD-S 1.6, learned from r²SCAN without spin), with D3(BJ) added. From 2 choices of reacting atoms it relaxed 80 poses with the bonds half made, tried to climb from 6 of them to saddles, and drove the bonds from 10 other starts, and found 5 paths, repeats included. The choices were of these sorts: at the reacting atom; at its neighbour. One of the lowest paths was then tried in DFT. A lower path, or another reaction altogether, may exist. Any barrier between the gas and the path's start wasn't searched for in DFT. Beside those counts, a second search from 26 new starts, with another learned potential, offered DFT no further path. Paths that begin after some other reaction were refused.", "clusters": "A value “on a cluster” is the slab's in HSE06-D3(BJ), plus the named method's less HSE06-D3(BJ)'s on H19Ge6Si4, which is cut from each structure around the reacting atoms, with H on its 14 cut bonds. A gas is its own cluster. Those runs are PySCF's, all-electron and scalar-relativistic (X2C), with density fitting and no counterpoise correction. The functionals are in x2c-TZVPPall with added diffuse functions, and the VV10 and rVV10 terms are evaluated on densities that were converged without them. Whatever the cluster leaves out, such as most of a molecule's binding by dispersion, stays the hybrid's. As a test of the cut, the change from r²SCAN+rVV10 to HSE06-D3(BJ) in the reaction energy differs by 0.01 eV between cluster and slab, or 1% of that value. In six steps of deposition, ωB97M-V's values on a cluster lay a mean 0.07 eV (6%) from its values on the whole slab in our DFT code, mostly binding more, and 0.19 eV (25%) for one adsorption.", "zero_point_terms": "They are harmonic, from the vibrations of 8 atoms at and around the reacting bonds, with all the others held. DFT's are from central differences of 0.03 Å, which soften the turning of an X–H, so that a free H₂'s or HF's reads up to about 200i cm⁻¹. "}, "known_errors": ["For five abstractions of H from silanes and germane by H or Br atoms in the gas, whose measured activation energies are 0.03 to 0.22 eV, r²SCAN+rVV10 and HSE06-D3(BJ) gave no barrier, and CCSD(T) on r²SCAN+rVV10's paths was 67% too low, so all missed our mark. The highest step of one atom's removal didn't predict the measured activation energies of eight whole etches of Si and SiO₂, and missed our mark. Three of those, all by halogens or their atoms, had a stage for which no path to a stable product was found, and the other five were off by 0.8 eV on average (about 80%). These checks, and any counts of repeated searches, are from calculations in our DFT code, another code. The quickest 26 of 28 steps that were searched afresh in both codes had the same sort of outcome, though in one a search found only a part of the path. Their r²SCAN+rVV10 barriers and other energies differed by a mean 0.018 eV (under 2%), and by at most 0.05 eV but for two reaction energies (0.13 and 0.28 eV), whose searches probably found different products. The other 2 weren't compared.", "In a random 44 steps with a whole barrier, a harder search from another seed moved that by a mean 0.04 eV (3%), and lowered no highest saddle by over 0.05 eV, but in two it found only a barrier 0.3 or 0.5 eV (5 or 48%) higher. Of eight with a partial or stray path, it lowered one by 1.05 eV (75% of those barriers' mean). Of 11 with no barrier, it gave a saddle in one. ", "Energies are electronic ones, extrapolated to no smearing, with no zero-point, thermal or entropy terms and no spin–orbit coupling. They hold for this slab and coverage, and the slab's size wasn't varied for this case.", "Only this bond was searched, so the etchant may react more easily at another. "], "doubts": ["Semilocal DFT spreads an unpaired electron too widely, which usually lowers a radical's barriers, and can remove them.", "The alloy is one random arrangement, with each layer half Ge and every dimer Si–Ge, whereas Ge gathers at a real face.", "Some of these results are doubtful; see the notes after them."], "reacting_bonds": {"mechanism_searched": "A search for the cleavage of just this bond found no path from the whole etchant and surface. So this one asked only for the radical's binding to either of its atoms, and the equation tells what followed. A further try then did find a path for that cleavage, which has a record of its own.", "how_the_search_began": "at its neighbour", "bonds_to_form": ["Ge46–H81"]}, "outcome": "No barrier was found along this path. DFT followed it downhill to the reacted state. It starts 0.09 eV below the reactants apart, with the gas's nearest atom 2.5 Å from one of the surface's.", "values": [{"quantity": "barrier from the path's start to its end", "definition": "No saddle was found, in r²SCAN+rVV10. The other methods didn't test that.", "eV": {"r²SCAN+rVV10": 0.0}}, {"quantity": "reaction energy", "definition": "The energy of the path's end less that of the reactants apart. It's negative where the step releases energy. The product is the minimum in which this path ends, and may not be the lowest.", "eV": {"r²SCAN+rVV10": -1.04, "HSE06-D3(BJ)": -0.95, "rev-vdW-DF2": -1.18, "RPBE": -0.97, "ωB97M-V on a cluster": -1.01}, "agreement": "The slab's 3 methods with dispersion agree on the sign, and span 0.23 eV, or 22% of r²SCAN+rVV10's value. RPBE, without dispersion, has the same sign as r²SCAN+rVV10.", "zero_point_term_to_add_eV": {"r²SCAN+rVV10": 0.18}}], "states": {"about": "All of these are r²SCAN+rVV10's, unless a key names another method. An atom's number is its place in the cell, and a bonded neighbour is any atom within about 1.3 times the sum of the covalent radii, which at a saddle can be a mere contact. Energies count from the surface before the step, with any arriving gas far away. Stiff vibrations are the harmonic ones above 1300 cm⁻¹, of the atoms around the reacting bonds alone. An atom's moment is that within its Voronoi cell. A slab's gap and edges are those of the whole thin slab at its k-points, surface states and underside included, so they aren't the material's own. Those points omit Γ, so they can overstate even the slab's gap, and serve only to compare states. The dipole is the whole cell's, and is positive where its positive end is on top. Bader's charges are left out where their basins were doubtful, and on a slab with covalent bonds between like atoms, where their signs can mislead. Hirshfeld's are on another scale, and are usually several times smaller. ", "in_order": [{"state": "the surface before the step", "is": "a minimum", "stiff_vibrations_per_cm": [2058, 2160], "bonded_neighbours_Å": {"Ge46": "Si53 2.38, Ge38 2.44, Ge54 2.44, Ge33 2.46"}, "hirshfeld_charges_e": {"Ge46": -0.01}, "gap_eV": {"r²SCAN+rVV10": 1.68, "HSE06-D3(BJ)": 2.07}, "band_edges_from_the_vacuum_eV": {"r²SCAN+rVV10": {"highest_filled": -5.06, "lowest_empty": -3.38}, "HSE06-D3(BJ)": {"highest_filled": -5.26, "lowest_empty": -3.19}}, "dipole_e_Å": 0.01}, {"state": "the arriving gas", "is": "an atom of H", "bonded_neighbours_Å": {"H81": "none"}, "hirshfeld_charges_e": {"H81": 0.0}, "moments_muB": {"molecule": 1.0, "H81": 1.0}}, {"state": "the path's start", "is": "no minimum, but the point from which DFT's free relaxation began, as the potential's search placed it", "energy_eV": -0.09, "lengths_Å": {"Ge46–H81": 3.49}}, {"state": "the path's end", "is": "a minimum", "energy_eV": -1.04, "lengths_Å": {"Ge46–H81": 1.57}, "stiff_vibrations_per_cm": [1920, 2039, 2147], "bonded_neighbours_Å": {"Ge46": "H81 1.57, Si53 2.40, Ge54 2.45, Ge33 2.49", "H81": "Ge46 1.57"}, "hirshfeld_charges_e": {"Ge46": 0.04, "H81": -0.07}, "moments_muB": {"cell": 1.0, "Ge38": 0.51}, "gap_eV": {"r²SCAN+rVV10": 0.63, "HSE06-D3(BJ)": 0.94}, "dipole_e_Å": -0.05, "other_bonds_since_the_reactants": "Ge38–Ge46 parted"}]}, "structures": {"about": "Positions in Å of the reacting groups and the atoms that hold them, with the vacuum along +z. The minima and saddles are r²SCAN+rVV10's. The slab is periodic in its plane, so two bonded atoms may be printed a cell apart.", "the path's start": "Ge33 2.72 5.49 12.63; Ge38 -0.01 8.32 12.38; Ge46 1.29 6.98 13.95; Si53 -0.54 6.05 15.16; Ge54 2.27 8.88 15.14; H81 2.08 6.28 17.27", "the path's end": "Ge33 2.70 5.51 12.64; Ge38 -0.01 8.33 12.37; Ge46 1.64 6.63 14.60; Si53 -0.59 6.02 15.22; Ge54 2.28 8.93 15.19; H81 2.46 5.86 15.69"}, "notes_on_the_results": {"doubts": ["By the path's end, Ge38–Ge46 parted too. The search didn't ask for that, and the energies include it."]}, "run_times": ["search for the step's paths with the learned potential PET-MAD and D3(BJ), 2 runs (81 atoms): 351 to 659 s each on 16 vCPUs (AMD EPYC).", "starts for a second search with the learned potential PET-MAD and D3(BJ), 2 runs (81 atoms): 106 to 150 s each on 8 vCPUs (AMD EPYC, Intel Xeon).", "searches for saddles and their ends with a learned potential, and not DFT, 2 runs (81 atoms): 19 to 49 s each on one shared H100.", "search for the lowest product with the learned potential PET-MAD and D3(BJ) (81 atoms): 218 s on 16 vCPUs (AMD EPYC).", "single points of a molecule or a capped cluster in HSE06-D3(BJ), ωB97M-V, r²SCAN+rVV10, in a triple-zeta basis, in PySCF, 4 runs (25 to 29 atoms): 236 to 1,318 s each on 16 vCPUs (AMD EPYC, Intel Xeon).", "single points of a molecule or a capped cluster in HSE06-D3(BJ), ωB97M-V, r²SCAN+rVV10, in a triple-zeta basis, in PySCF (1 atoms): 7 s on 8 vCPUs (Intel Xeon).", "search for open lines to the bond with the learned potential PET-MAD and D3(BJ) (81 atoms): 186 s on 16 vCPUs (AMD EPYC).", "first guesses at the step's saddles with the learned potential PET-MAD and D3(BJ) (81 atoms): 136 s on 16 vCPUs (Intel Xeon).", "relaxations with a learned potential, and not DFT (81 atoms): 13 s on one shared H100.", "checks of the proposed structures with the learned potential PET-MAD and D3(BJ) (81 atoms): 16 s on 8 vCPUs (AMD EPYC).", "search for an intact product with the learned potential PET-MAD and D3(BJ) (81 atoms): 342 s on 16 vCPUs (AMD EPYC)."]}